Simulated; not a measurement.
{"formula": "Nb2CrPd9", "space_group": "P4/mmm", "property": "electric field gradients and quadrupole couplings", "method": {"name": "r²SCAN", "program": "dft", "known_error": "In our tests on 74 crystals, none a known magnet or with a U, 83 quadrupole couplings lay typically 10% from the measured ones, but small ones can be far off, and in four salts with nearly degenerate d orbitals Fe's Mössbauer splittings were mostly 1.6 to 3 times too large."}, "notes": ["The gradients are those of the magnetic state, whose order, uneven filling of the orbitals or slight distortion can give a site a gradient or an asymmetry that the structure's symmetry forbids.", "The remaining notes are on the crystal's structure and ground state.", "r²SCAN puts the magnetic metals Cr, Fe and Co too low in energy beside many of their compounds, so one that has been made can seem unstable, most of all where that element is among its competing phases.", "r²SCAN can give a metal moments that are too large, or that the real one lacks, and can choose the wrong order."], "caution": "Some of these results are doubtful; see the notes after them.", "structure": {"cell": {"a": 3.929, "c": 11.807}, "sites": [["Nb", "2g", 0, 0, 0.3256], ["Cr", "1a", 0, 0, 0], ["Pd", "1c", 0.5, 0.5, 0], ["Pd", "2e", 0, 0.5, 0.5], ["Pd", "2h", 0.5, 0.5, 0.3369], ["Pd", "4i", 0, 0.5, 0.1711]], "relaxed_in": "r²SCAN", "starting_structure": "a calculated one from the Alexandria database"}, "values": {"sites": null}, "ground_state": {"method": "r²SCAN", "program": "dft", "energy_above_hull_meV_per_atom": 18, "magnetic_order": "ferromagnetic", "kind_of_order_is_decided_in_this_method": false}, "notes_on_the_results": {"notes": ["The gradients are for atoms at rest. Vzz is the tensor's principal value of largest size, in 10²¹ V/m², and η its asymmetry. C_Q is the size of eQVzz/h, for ⁹³Nb, which has spin 9/2 and Q = −320 mb (Stone, IAEA, INDC(NDS)-0833, 2021). A site's number counts its element's sites in the structure's order. None is given as a value, since a gradient at Nb didn't settle.", "The gradient at Nb didn't settle, since its Vzz of about −0.12 changes by 0.06 on a coarser mesh of k-points.", "Vzz at other sites: Cr −1.81, Pd1 −5.12, Pd2 −7.04, Pd3 −8.21, Pd4 −7.24.", "At another element's site that isn't called unsure, a coarser mesh of k-points may change the gradient by up to a quarter, or by 0.04 × 10²¹ V/m² where it is small.", "The remaining notes are on the crystal's structure and ground state.", "The magnetic order is undecided, since the lowest states are too close to rank with confidence."]}, "run_times": {"this_property": ["r²SCAN single point with electric field gradients, 2 runs (12 atoms, spin-polarised): 43 s (486 k-points) and 46 s (1,014 k-points) on 16 vCPUs."]}}